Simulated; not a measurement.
{"formula": "Y4PtAuSe2", "space_group": "P2/m", "property": "Bader charges", "method": {"name": "r²SCAN+rVV10, with Bader's analysis of the density", "program": "our DFT code", "known_error": "In our tests on over 100 crystals, our DFT code's and VASP's mean charges of an element differed by 0.01 e in the median, and by about 0.3 e at most, in perchlorates, where our DFT code's match a calculation with all the electrons."}, "notes": ["A Bader charge is not an oxidation state: in a salt it's usually smaller, and in an alloy it also counts how the atoms share the space.", "Our own script averages the atoms' charges, and gives any maximum of the density on a bond between two like atoms of a non-metal or metalloid to those atoms.", "Electrons between the atoms, as in an electride, count as an atom's unless the density has a maximum there.", "The values leave out spin–orbit coupling."], "values": {"mean_charges_e": {"Y": 1.79, "Pt": -2.22, "Au": -1.94, "Se": -1.51}, "mean_basin_volumes_Å3": {"Y": 15.6, "Pt": 34.8, "Au": 34.6, "Se": 32.0}}, "structure": {"cell": {"a": 6.906, "b": 3.988, "c": 7.471, "beta": 107.87}, "sites": [["Y", "2m", 0.246, 0, 0.7566], ["Y", "2n", 0.24, 0.5, 0.2372], ["Pt", "1a", 0, 0, 0], ["Au", "1e", 0.5, 0.5, 0], ["Se", "1f", 0, 0.5, 0.5], ["Se", "1g", 0.5, 0, 0.5]], "relaxed_in": "r²SCAN+rVV10", "starting_structure": "a calculated one from the Alexandria database"}, "ground_state": {"method": "r²SCAN+rVV10", "program": "our DFT code", "energy_above_hull_meV_per_atom": 76, "magnetic_order": "none"}, "run_times": {"this_property": ["Our DFT code, r²SCAN+rVV10 single point with Bader charges (8 atoms, 480 k-points): 16 s on 16 vCPUs (AMD EPYC)."]}}